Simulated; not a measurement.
{"material": "amorphous Al₀.₅Si₀.₅O₁.₀₇N₀.₄₆ on GaN", "family": "amorphous insulators on GaN and silicon carbide", "design": {"channel": "GaN", "host": "Al", "guest": "Si", "share": 0.5, "nitrogen": 0.3}, "what": "one periodic stack of amorphous Al₀.₅Si₀.₅O₁.₀₇N₀.₄₆ and GaN(0001), with two interfaces", "formula": "Al26Ga120H18N146O61Si26", "method": "Quenched from the melt with the learned potential PET-MAD, and partly relaxed in r²SCAN with the channel's inner planes held. The barriers use this stack's line-up, HSE06 edges for the channel, and dielectric-dependent PBE0 edges for the vibrating glass. The channel is two mirrored halves, whose backs are capped with hydrogen and face each other across a gap.", "check_against_measurements": {"summary": "Barriers for holes were compared with 18 photoemission values from three groups, mostly of simple oxides on GaN. A change of insulator within one group's values was 0.63 eV off, against 1.03 eV for predicting no change, but among the metal oxides alone it was hardly better than predicting no change. Barriers for electrons failed the same check (1.6 eV off, no better than no change), and oxynitrides, the interface's own dipole and the other properties are unchecked.", "properties": {"barrier for holes": {"bar": "missed, with an error in a change of 0.63 eV, where 0.5 was allowed and predicting no change gives 1.03", "least_change_taken_as_resolved": "0.65 eV"}}, "failed": {"barrier for electrons": "an error in a change of 1.63 eV, against a bar of 0.50 and 1.60 for predicting no change"}}, "known_limit": "Against 12 measured cases on GaN and SiC, ten of this method's conduction edges were within about 0.8 eV, as often high as low. MgO's was about 3 eV too low, and that of an oxide of Al and Ti 1.5 eV too high. So a change in the barrier for electrons between insulators was no better than predicting none.", "caveats": ["By our own rule, a cell is partly crystallised if its cations' strongest Bragg peak is over half a perfect crystal's. Glassy ones have 0.15 to 0.4 of it, and some lie between.", "The hybrid's gaps of these glasses can miss those of real films by about 2 eV either way. Silica's is 9.9 eV against a measured 8.9 (Afanas'ev and Stesmans, 2000), and MgO's barriers on GaN are 2.3 eV for holes and 0.1 for electrons, against a measured 1.2 and 2.8 (Supardan and colleagues, 2019)."], "against_photoemission": "This very pair wasn't compared. In the check's Al₂O₃ on GaN, the insulator's conduction edge over the channel's valence edge is 0.13 eV above the median of 3 series of measurements (whose values span 0.8 eV), and the barrier for holes is within 0.1 eV of the median of 2 series of measurements (whose values span 0.8 eV). In the check's Al₀.₆₄Ti₀.₃₆O₁.₆₈ on GaN, the insulator's conduction edge over the channel's valence edge is 1.55 eV above one group's measured value, and the barrier for holes is 0.66 eV above one group's measured value. In the check's SiO₂ on GaN, the barrier for holes is within 0.1 eV of the median of 2 series of measurements (whose values span 1.2 eV). Nitrogen moves the valence edge, and this design may miss by another amount.", "quench_ps": 13.8, "partly_crystallised": false, "strongest_bragg_peak_of_the_cations": 0.195, "barriers_ev": {"electrons": 1.841, "holes": 1.42}, "r2scan_gap_at_one_k_point_ev": 1.437, "largest_force_left_ev_angstrom": 0.132, "structure_from_learned_potential": {"lattice_angstrom": [[9.567, 5.524, 0.0], [-9.567, 5.524, 0.0], [0.0, 0.0, 45.885]], "sites_fractional": [["Ga", 0.0233, 0.509, 0.6128], ["Ga", 0.1689, 0.839, 0.6097], ["Ga", 0.0081, 0.0088, 0.6109], ["Ga", 0.1624, 0.3306, 0.6162], ["Ga", 0.3199, 0.6593, 0.6118], ["Ga", 0.336, 0.1799, 0.614], ["Ga", 0.5077, 0.5099, 0.6092], ["Ga", 0.6665, 0.8388, 0.61], ["Ga", 0.5061, 0.0086, 0.612], ["Ga", 0.6702, 0.3417, 0.607], ["Ga", 0.8388, 0.6735, 0.6108], ["Ga", 0.8376, 0.1813, 0.61], ["N", 0.1699, 0.679, 0.5944], ["N", 0.3378, 0.0103, 0.6], ["N", 0.1704, 0.1746, 0.5972], ["N", 0.3333, 0.4982, 0.5994], ["N", 0.4953, 0.8328, 0.5984], ["N", 0.5034, 0.341, 0.596], ["N", 0.6737, 0.6768, 0.5964], ["N", 0.8362, 0.0081, 0.5993], ["N", 0.668, 0.1728, 0.5955], ["N", 0.8461, 0.5072, 0.5996], ["N", 0.0035, 0.8401, 0.5968], ["N", 0.0088, 0.3403, 0.5966], ["Ga", 0.1669, 0.668, 0.5535], ["Ga", 0.3342, 0.002, 0.5558], ["Ga", 0.1679, 0.169, 0.5554], ["Ga", 0.3318, 0.4986, 0.5558], ["Ga", 0.4983, 0.8328, 0.5554], ["Ga", 0.499, 0.3333, 0.5541], ["Ga", 0.6676, 0.6678, 0.5542], ["Ga", 0.8344, 0.0013, 0.5553], ["Ga", 0.6666, 0.1667, 0.5538], ["Ga", 0.8369, 0.5018, 0.5553], ["Ga", 0.0009, 0.8344, 0.5545], ["Ga", 0.0025, 0.3349, 0.5549], ["N", 0.0, 0.5, 0.5409], ["N", 0.1667, 0.8333, 0.5409], ["N", 0.0, 0.0, 0.5409], ["N", 0.1667, 0.3333, 0.5409], ["N", 0.3333, 0.6667, 0.5409], ["N", 0.3333, 0.1667, 0.5409], ["N", 0.5, 0.5, 0.5409], ["N", 0.6667, 0.8333, 0.5409], ["N", 0.5, 0.0, 0.5409], ["N", 0.6667, 0.3333, 0.5409], ["N", 0.8333, 0.6667, 0.5409], ["N", 0.8333, 0.1667, 0.5409], ["Ga", 0.0, 0.5, 0.4983], ["Ga", 0.1667, 0.8333, 0.4983], ["Ga", 0.0, 0.0, 0.4983], ["Ga", 0.1667, 0.3333, 0.4983], ["Ga", 0.3333, 0.6667, 0.4983], ["Ga", 0.3333, 0.1667, 0.4983], ["Ga", 0.5, 0.5, 0.4983], ["Ga", 0.6667, 0.8333, 0.4983], ["Ga", 0.5, 0.0, 0.4983], ["Ga", 0.6667, 0.3333, 0.4983], ["Ga", 0.8333, 0.6667, 0.4983], ["Ga", 0.8333, 0.1667, 0.4983], ["N", 0.1667, 0.6667, 0.4843], ["N", 0.3333, 1.0, 0.4843], ["N", 0.1667, 0.1667, 0.4843], ["N", 0.3333, 0.5, 0.4843], ["N", 0.5, 0.8333, 0.4843], ["N", 0.5, 0.3333, 0.4843], ["N", 0.6667, 0.6667, 0.4843], ["N", 0.8333, 1.0, 0.4843], ["N", 0.6667, 0.1667, 0.4843], ["N", 0.8333, 0.5, 0.4843], ["N", 0.0, 0.8333, 0.4843], ["N", 1.0, 0.3333, 0.4843], ["Ga", 0.1667, 0.6667, 0.4417], ["Ga", 0.3333, 1.0, 0.4417], ["Ga", 0.1667, 0.1667, 0.4417], ["Ga", 0.3333, 0.5, 0.4417], ["Ga", 0.5, 0.8333, 0.4417], ["Ga", 0.5, 0.3333, 0.4417], ["Ga", 0.6667, 0.6667, 0.4417], ["Ga", 0.8333, 1.0, 0.4417], ["Ga", 0.6667, 0.1667, 0.4417], ["Ga", 0.8333, 0.5, 0.4417], ["Ga", 0.0, 0.8333, 0.4417], ["Ga", 1.0, 0.3333, 0.4417], ["N", 0.0, 0.5, 0.4277], ["N", 0.1667, 0.8333, 0.4277], ["N", 0.0, 0.0, 0.4277], ["N", 0.1667, 0.3333, 0.4277], ["N", 0.3333, 0.6667, 0.4277], ["N", 0.3333, 0.1667, 0.4277], ["N", 0.5, 0.5, 0.4277], ["N", 0.6667, 0.8333, 0.4277], ["N", 0.5, 0.0, 0.4277], ["N", 0.6667, 0.3333, 0.4277], ["N", 0.8333, 0.6667, 0.4277], ["N", 0.8333, 0.1667, 0.4277], ["Ga", 0.0, 0.5, 0.3851], ["Ga", 0.1667, 0.8333, 0.3851], ["Ga", 0.0, 0.0, 0.3851], ["Ga", 0.1667, 0.3333, 0.3851], ["Ga", 0.3333, 0.6667, 0.3851], ["Ga", 0.3333, 0.1667, 0.3851], ["Ga", 0.5, 0.5, 0.3851], ["Ga", 0.6667, 0.8333, 0.3851], ["Ga", 0.5, 0.0, 0.3851], ["Ga", 0.6667, 0.3333, 0.3851], ["Ga", 0.8333, 0.6667, 0.3851], ["Ga", 0.8333, 0.1667, 0.3851], ["N", 0.1667, 0.6667, 0.3711], ["N", 0.3333, 1.0, 0.3711], ["N", 0.1667, 0.1667, 0.3711], ["N", 0.3333, 0.5, 0.3711], ["N", 0.5, 0.8333, 0.3711], ["N", 0.5, 0.3333, 0.3711], ["N", 0.6667, 0.6667, 0.3711], ["N", 0.8333, 1.0, 0.3711], ["N", 0.6667, 0.1667, 0.3711], ["N", 0.8333, 0.5, 0.3711], ["N", 0.0, 0.8333, 0.3711], ["N", 1.0, 0.3333, 0.3711], ["H", 0.3333, 1.0, 0.3489], ["H", 0.1667, 0.1667, 0.3489], ["H", 0.3333, 0.5, 0.3489], ["H", 0.5, 0.8333, 0.3489], ["H", 0.6667, 0.6667, 0.3489], ["H", 0.6667, 0.1667, 0.3489], ["H", 0.8333, 0.5, 0.3489], ["H", 0.0, 0.8333, 0.3489], ["H", 1.0, 0.3333, 0.3489], ["Ga", 0.9953, 0.4954, 0.9982], ["Ga", 0.1689, 0.8279, 0.0021], ["Ga", 0.9905, 0.9932, 0.9987], ["Ga", 0.1673, 0.3301, 0.0029], ["Ga", 0.3302, 0.6599, 0.0002], ["Ga", 0.3288, 0.155, 0.0023], ["Ga", 0.4992, 0.4945, 0.001], ["Ga", 0.6563, 0.8279, 0.0012], ["Ga", 0.4996, 0.9932, 0.998], ["Ga", 0.6734, 0.334, 0.9936], ["Ga", 0.8389, 0.6873, 0.9986], ["Ga", 0.8403, 0.149, 0.9977], ["N", 0.1622, 0.6569, 0.014], ["N", 0.3367, 0.9928, 0.0162], ["N", 0.1616, 0.1604, 0.014], ["N", 0.3327, 0.4956, 0.0154], ["N", 0.4914, 0.8263, 0.0153], ["N", 0.5033, 0.326, 0.0117], ["N", 0.6648, 0.6629, 0.0137], ["N", 0.8267, 0.9881, 0.0167], ["N", 0.6741, 0.1657, 0.0094], ["N", 0.8314, 0.5063, 0.0104], ["N", 0.0084, 0.8353, 0.0151], ["N", 0.996, 0.3279, 0.0126], ["Ga", 0.1663, 0.6652, 0.0565], ["Ga", 0.3342, 0.9984, 0.0574], ["Ga", 0.1652, 0.1647, 0.0566], ["Ga", 0.3336, 0.5003, 0.0573], ["Ga", 0.499, 0.8331, 0.0568], ["Ga", 0.5016, 0.3322, 0.0556], ["Ga", 0.6673, 0.667, 0.0564], ["Ga", 0.8328, 0.999, 0.0574], ["Ga", 0.6678, 0.1665, 0.0543], ["Ga", 0.8326, 0.5011, 0.0547], ["Ga", 0.001, 0.8338, 0.0569], ["Ga", 0.9984, 0.3324, 0.056], ["N", 0.0, 0.5, 0.0706], ["N", 0.1667, 0.8333, 0.0706], ["N", 0.0, 0.0, 0.0706], ["N", 0.1667, 0.3333, 0.0706], ["N", 0.3333, 0.6667, 0.0706], ["N", 0.3333, 0.1667, 0.0706], ["N", 0.5, 0.5, 0.0706], ["N", 0.6667, 0.8333, 0.0706], ["N", 0.5, 0.0, 0.0706], ["N", 0.6667, 0.3333, 0.0706], ["N", 0.8333, 0.6667, 0.0706], ["N", 0.8333, 0.1667, 0.0706], ["Ga", 0.0, 0.5, 0.1132], ["Ga", 0.1667, 0.8333, 0.1132], ["Ga", 0.0, 0.0, 0.1132], ["Ga", 0.1667, 0.3333, 0.1132], ["Ga", 0.3333, 0.6667, 0.1132], ["Ga", 0.3333, 0.1667, 0.1132], ["Ga", 0.5, 0.5, 0.1132], ["Ga", 0.6667, 0.8333, 0.1132], ["Ga", 0.5, 0.0, 0.1132], ["Ga", 0.6667, 0.3333, 0.1132], ["Ga", 0.8333, 0.6667, 0.1132], ["Ga", 0.8333, 0.1667, 0.1132], ["N", 0.1667, 0.6667, 0.1272], ["N", 0.3333, 1.0, 0.1272], ["N", 0.1667, 0.1667, 0.1272], ["N", 0.3333, 0.5, 0.1272], ["N", 0.5, 0.8333, 0.1272], ["N", 0.5, 0.3333, 0.1272], ["N", 0.6667, 0.6667, 0.1272], ["N", 0.8333, 1.0, 0.1272], ["N", 0.6667, 0.1667, 0.1272], ["N", 0.8333, 0.5, 0.1272], ["N", 0.0, 0.8333, 0.1272], ["N", 1.0, 0.3333, 0.1272], ["Ga", 0.1667, 0.6667, 0.1698], ["Ga", 0.3333, 1.0, 0.1698], ["Ga", 0.1667, 0.1667, 0.1698], ["Ga", 0.3333, 0.5, 0.1698], ["Ga", 0.5, 0.8333, 0.1698], ["Ga", 0.5, 0.3333, 0.1698], ["Ga", 0.6667, 0.6667, 0.1698], ["Ga", 0.8333, 1.0, 0.1698], ["Ga", 0.6667, 0.1667, 0.1698], ["Ga", 0.8333, 0.5, 0.1698], ["Ga", 0.0, 0.8333, 0.1698], ["Ga", 1.0, 0.3333, 0.1698], ["N", 0.0, 0.5, 0.1838], ["N", 0.1667, 0.8333, 0.1838], ["N", 0.0, 0.0, 0.1838], ["N", 0.1667, 0.3333, 0.1838], ["N", 0.3333, 0.6667, 0.1838], ["N", 0.3333, 0.1667, 0.1838], ["N", 0.5, 0.5, 0.1838], ["N", 0.6667, 0.8333, 0.1838], ["N", 0.5, 0.0, 0.1838], ["N", 0.6667, 0.3333, 0.1838], ["N", 0.8333, 0.6667, 0.1838], ["N", 0.8333, 0.1667, 0.1838], ["Ga", 0.0, 0.5, 0.2264], ["Ga", 0.1667, 0.8333, 0.2264], ["Ga", 0.0, 0.0, 0.2264], ["Ga", 0.1667, 0.3333, 0.2264], ["Ga", 0.3333, 0.6667, 0.2264], ["Ga", 0.3333, 0.1667, 0.2264], ["Ga", 0.5, 0.5, 0.2264], ["Ga", 0.6667, 0.8333, 0.2264], ["Ga", 0.5, 0.0, 0.2264], ["Ga", 0.6667, 0.3333, 0.2264], ["Ga", 0.8333, 0.6667, 0.2264], ["Ga", 0.8333, 0.1667, 0.2264], ["N", 0.1667, 0.6667, 0.2404], ["N", 0.3333, 1.0, 0.2404], ["N", 0.1667, 0.1667, 0.2404], ["N", 0.3333, 0.5, 0.2404], ["N", 0.5, 0.8333, 0.2404], ["N", 0.5, 0.3333, 0.2404], ["N", 0.6667, 0.6667, 0.2404], ["N", 0.8333, 1.0, 0.2404], ["N", 0.6667, 0.1667, 0.2404], ["N", 0.8333, 0.5, 0.2404], ["N", 0.0, 0.8333, 0.2404], ["N", 1.0, 0.3333, 0.2404], ["H", 0.3333, 1.0, 0.2626], ["H", 0.1667, 0.1667, 0.2626], ["H", 0.3333, 0.5, 0.2626], ["H", 0.5, 0.8333, 0.2626], ["H", 0.6667, 0.6667, 0.2626], ["H", 0.6667, 0.1667, 0.2626], ["H", 0.8333, 0.5, 0.2626], ["H", 0.0, 0.8333, 0.2626], ["H", 1.0, 0.3333, 0.2626], ["O", 0.9397, 0.5911, 0.778], ["Si", 0.3131, 0.9697, 0.9506], ["O", 0.6152, 0.2826, 0.7513], ["O", 0.2516, 0.1228, 0.8786], ["O", 0.7946, 0.6364, 0.9306], ["Si", 0.1754, 0.0403, 0.908], ["Si", 0.8546, 0.625, 0.7542], ["O", 0.4108, 0.0753, 0.7139], ["Si", 0.742, 0.2576, 0.7665], ["O", 0.4217, 0.3609, 0.7444], ["O", 0.0454, 0.883, 0.9113], ["Si", 0.7532, 0.0159, 0.8409], ["Si", 0.4698, 0.4971, 0.7159], ["Al", 0.7092, 0.093, 0.7169], ["O", 0.3322, 0.4745, 0.6984], ["O", 0.0012, 0.4992, 0.9575], ["O", 0.7788, 0.2027, 0.8493], ["Al", 0.5416, 0.2477, 0.7151], ["Al", 0.7053, 0.4597, 0.9212], ["Al", 0.1788, 0.1634, 0.6742], ["O", 0.4819, 0.782, 0.9051], ["Si", 0.9573, 0.2589, 0.6725], ["Si", 0.2205, 0.7106, 0.6652], ["O", 0.8857, 0.3388, 0.7465], ["O", 0.8514, 0.4526, 0.9025], ["N", 0.9387, 0.1145, 0.8418], ["O", 0.7144, 0.3572, 0.952], ["O", 0.2233, 0.8307, 0.7411], ["O", 0.8507, 0.552, 0.7231], ["O", 0.2119, 0.6497, 0.6969], ["O", 0.7266, 0.1849, 0.9112], ["Si", 0.1409, 0.412, 0.7908], ["O", 0.3916, 0.7899, 0.6582], ["N", 0.5314, 0.6436, 0.814], ["Si", 0.9529, 0.2797, 0.8423], ["O", 0.3509, 0.5589, 0.8635], ["O", 0.7431, 0.3335, 0.7967], ["Si", 0.6559, 0.6906, 0.8392], ["O", 0.279, 0.0811, 0.9662], ["Si", 0.5089, 0.37, 0.6632], ["Al", 0.1568, 0.6431, 0.9427], ["Si", 0.6815, 0.2106, 0.6624], ["Si", 0.8705, 0.9044, 0.7673], ["O", 0.1503, 0.2065, 0.7122], ["O", 0.1889, 0.3451, 0.9605], ["O", 0.7792, 0.6602, 0.8276], ["O", 0.0626, 0.0127, 0.6494], ["Al", 0.55, 0.7719, 0.7315], ["N", 0.541, 0.4003, 0.6987], ["O", 0.2627, 0.4068, 0.8142], ["Al", 0.5506, 0.3756, 0.7707], ["Si", 0.1792, 0.7053, 0.8218], ["O", 0.9407, 0.0313, 0.743], ["N", 0.4562, 0.961, 0.9578], ["Si", 0.3382, 0.4929, 0.9478], ["N", 0.9146, 0.7959, 0.7514], ["N", 0.9893, 0.359, 0.8092], ["O", 0.5417, 0.3898, 0.9005], ["O", 0.4705, 0.4918, 0.9619], ["Si", 0.8086, 0.9188, 0.9491], ["O", 0.8833, 0.1467, 0.7012], ["O", 0.6464, 0.8275, 0.6526], ["O", 0.8509, 0.7113, 0.6503], ["Al", 0.287, 0.7706, 0.768], ["O", 0.6619, 0.9869, 0.8111], ["N", 0.696, 0.839, 0.7649], ["Al", 0.196, 0.4854, 0.6818], ["Al", 0.012, 0.5292, 0.8832], ["O", 0.6039, 0.6472, 0.8735], ["N", 0.198, 0.1296, 0.8178], ["O", 0.0071, 0.401, 0.6937], ["O", 0.125, 0.1428, 0.923], ["Al", 0.2415, 0.2374, 0.7473], ["O", 0.9927, 0.3019, 0.9234], ["O", 0.738, 0.8585, 0.8479], ["Al", 0.7111, 0.7173, 0.6722], ["N", 0.8397, 0.2498, 0.6483], ["N", 0.6462, 0.8548, 0.9612], ["N", 0.6993, 0.2429, 0.6992], ["O", 0.2254, 0.8496, 0.801], ["O", 0.4063, 0.3511, 0.8543], ["O", 0.5954, 0.9165, 0.7027], ["O", 0.6293, 0.3195, 0.6489], ["Al", 0.483, 0.8189, 0.9447], ["N", 0.7025, 0.0935, 0.7572], ["O", 0.4722, 0.5963, 0.7466], ["Si", 0.0271, 0.0347, 0.8282], ["Al", 0.4438, 0.4837, 0.8834], ["Si", 0.3273, 0.2991, 0.8225], ["Al", 0.3191, 0.6765, 0.8844], ["Al", 0.6507, 0.8287, 0.8894], ["O", 0.8868, 0.8469, 0.9687], ["O", 0.6823, 0.5567, 0.7676], ["N", 0.1652, 0.648, 0.9031], ["N", 0.2189, 0.6068, 0.7954], ["O", 0.5388, 0.1605, 0.8701], ["N", 0.4673, 0.8339, 0.7615], ["N", 0.5721, 0.043, 0.6521], ["Si", 0.5528, 0.8956, 0.6671], ["Al", 0.5889, 0.6521, 0.7769], ["O", 0.3044, 0.0123, 0.9172], ["N", 0.3225, 0.6395, 0.9573], ["N", 0.35, 0.2388, 0.6533], ["O", 0.9385, 0.9631, 0.7983], ["O", 0.8645, 0.8475, 0.6907], ["Si", 0.6223, 0.9408, 0.7768], ["Al", 0.3552, 0.6008, 0.8263], ["O", 0.3042, 0.735, 0.8448], ["O", 0.5663, 0.5274, 0.6486], ["N", 0.9224, 0.0958, 0.9625], ["N", 0.01, 0.628, 0.8368], ["Al", 0.0149, 0.8539, 0.6685], ["Al", 0.912, 0.4749, 0.8059], ["Si", 0.9276, 0.7241, 0.8459], ["O", 0.0303, 0.3981, 0.8659], ["O", 0.5916, 0.668, 0.7028], ["Al", 0.0092, 0.2127, 0.733], ["O", 0.0211, 0.8932, 0.842], ["N", 0.134, 0.9551, 0.7001], ["O", 0.3434, 0.4755, 0.9135], ["Al", 0.4351, 0.2311, 0.8794], ["O", 0.1442, 0.7977, 0.6523], ["O", 0.6532, 0.9865, 0.8714], ["Al", 0.2158, 0.0071, 0.7924], ["Si", 0.0525, 0.2177, 0.9402], ["Si", 0.2533, 0.978, 0.727], ["O", 0.8753, 0.6943, 0.8789], ["Si", 0.6692, 0.1452, 0.8794], ["Al", 0.8704, 0.411, 0.7137], ["N", 0.2345, 0.0701, 0.7563], ["Al", 0.977, 0.9156, 0.7201], ["Si", 0.8787, 0.7725, 0.91], ["N", 0.1732, 0.5637, 0.6438], ["N", 0.8018, 0.875, 0.9125], ["Al", 0.8573, 0.3402, 0.9311], ["N", 0.1113, 0.2862, 0.6585], ["O", 0.4513, 0.3216, 0.8011], ["O", 0.1773, 0.8067, 0.9597], ["N", 0.1369, 0.3186, 0.7615]]}, "structure_after_r2scan": {"lattice_angstrom": [[9.567, 5.524, 0.0], [-9.567, 5.524, 0.0], [0.0, 0.0, 45.885]], "sites_fractional": [["Ga", 0.0218, 0.5078, 0.6131], ["Ga", 0.1674, 0.8375, 0.6103], ["Ga", 0.0068, 0.0073, 0.6113], ["Ga", 0.1599, 0.3286, 0.6169], ["Ga", 0.3179, 0.658, 0.6123], ["Ga", 0.3343, 0.1786, 0.6147], ["Ga", 0.506, 0.5086, 0.6099], ["Ga", 0.665, 0.8376, 0.6106], ["Ga", 0.5048, 0.0073, 0.6126], ["Ga", 0.6683, 0.3402, 0.6077], ["Ga", 0.8373, 0.6728, 0.6114], ["Ga", 0.836, 0.1804, 0.6106], ["N", 0.1687, 0.6782, 0.5946], ["N", 0.3364, 0.0088, 0.6002], ["N", 0.1692, 0.1736, 0.5976], ["N", 0.3314, 0.497, 0.5998], ["N", 0.494, 0.8319, 0.5988], ["N", 0.5021, 0.3401, 0.5964], ["N", 0.6719, 0.6757, 0.5968], ["N", 0.8348, 0.007, 0.5996], ["N", 0.6666, 0.1719, 0.5959], ["N", 0.8439, 0.5061, 0.5999], ["N", 0.0026, 0.8389, 0.597], ["N", 0.0072, 0.339, 0.5969], ["Ga", 0.1668, 0.668, 0.5537], ["Ga", 0.3341, 0.0019, 0.5561], ["Ga", 0.1678, 0.1691, 0.5556], ["Ga", 0.3316, 0.4984, 0.5561], ["Ga", 0.4982, 0.8328, 0.5556], ["Ga", 0.4989, 0.3333, 0.5545], ["Ga", 0.6675, 0.6679, 0.5545], ["Ga", 0.8343, 0.0013, 0.5555], ["Ga", 0.6666, 0.1666, 0.5541], ["Ga", 0.8369, 0.5018, 0.5556], ["Ga", 0.0008, 0.8343, 0.5547], ["Ga", 0.0025, 0.3348, 0.5551], ["N", 0.0, 0.5, 0.5409], ["N", 0.1667, 0.8333, 0.5409], ["N", 0.0, 0.0, 0.5409], ["N", 0.1667, 0.3333, 0.5409], ["N", 0.3333, 0.6667, 0.5409], ["N", 0.3333, 0.1667, 0.5409], ["N", 0.5, 0.5, 0.5409], ["N", 0.6667, 0.8333, 0.5409], ["N", 0.5, 0.0, 0.5409], ["N", 0.6667, 0.3333, 0.5409], ["N", 0.8333, 0.6667, 0.5409], ["N", 0.8333, 0.1667, 0.5409], ["Ga", 0.0, 0.5, 0.4983], ["Ga", 0.1667, 0.8333, 0.4983], ["Ga", 0.0, 0.0, 0.4983], ["Ga", 0.1667, 0.3333, 0.4983], ["Ga", 0.3333, 0.6667, 0.4983], ["Ga", 0.3333, 0.1667, 0.4983], ["Ga", 0.5, 0.5, 0.4983], ["Ga", 0.6667, 0.8333, 0.4983], ["Ga", 0.5, 0.0, 0.4983], ["Ga", 0.6667, 0.3333, 0.4983], ["Ga", 0.8333, 0.6667, 0.4983], ["Ga", 0.8333, 0.1667, 0.4983], ["N", 0.1667, 0.6667, 0.4843], ["N", 0.3333, 1.0, 0.4843], ["N", 0.1667, 0.1667, 0.4843], ["N", 0.3333, 0.5, 0.4843], ["N", 0.5, 0.8333, 0.4843], ["N", 0.5, 0.3333, 0.4843], ["N", 0.6667, 0.6667, 0.4843], ["N", 0.8333, 1.0, 0.4843], ["N", 0.6667, 0.1667, 0.4843], ["N", 0.8333, 0.5, 0.4843], ["N", 0.0, 0.8333, 0.4843], ["N", 1.0, 0.3333, 0.4843], ["Ga", 0.1667, 0.6667, 0.4417], ["Ga", 0.3333, 1.0, 0.4417], ["Ga", 0.1667, 0.1667, 0.4417], ["Ga", 0.3333, 0.5, 0.4417], ["Ga", 0.5, 0.8333, 0.4417], ["Ga", 0.5, 0.3333, 0.4417], ["Ga", 0.6667, 0.6667, 0.4417], ["Ga", 0.8333, 1.0, 0.4417], ["Ga", 0.6667, 0.1667, 0.4417], ["Ga", 0.8333, 0.5, 0.4417], ["Ga", 0.0, 0.8333, 0.4417], ["Ga", 1.0, 0.3333, 0.4417], ["N", 0.0, 0.5, 0.4277], ["N", 0.1667, 0.8333, 0.4277], ["N", 0.0, 0.0, 0.4277], ["N", 0.1667, 0.3333, 0.4277], ["N", 0.3333, 0.6667, 0.4277], ["N", 0.3333, 0.1667, 0.4277], ["N", 0.5, 0.5, 0.4277], ["N", 0.6667, 0.8333, 0.4277], ["N", 0.5, 0.0, 0.4277], ["N", 0.6667, 0.3333, 0.4277], ["N", 0.8333, 0.6667, 0.4277], ["N", 0.8333, 0.1667, 0.4277], ["Ga", 0.0, 0.5, 0.3851], ["Ga", 0.1667, 0.8333, 0.3851], ["Ga", 0.0, 0.0, 0.3851], ["Ga", 0.1667, 0.3333, 0.3851], ["Ga", 0.3333, 0.6667, 0.3851], ["Ga", 0.3333, 0.1667, 0.3851], ["Ga", 0.5, 0.5, 0.3851], ["Ga", 0.6667, 0.8333, 0.3851], ["Ga", 0.5, 0.0, 0.3851], ["Ga", 0.6667, 0.3333, 0.3851], ["Ga", 0.8333, 0.6667, 0.3851], ["Ga", 0.8333, 0.1667, 0.3851], ["N", 0.1667, 0.6667, 0.3711], ["N", 0.3333, 1.0, 0.3711], ["N", 0.1667, 0.1667, 0.3711], ["N", 0.3333, 0.5, 0.3711], ["N", 0.5, 0.8333, 0.3711], ["N", 0.5, 0.3333, 0.3711], ["N", 0.6667, 0.6667, 0.3711], ["N", 0.8333, 1.0, 0.3711], ["N", 0.6667, 0.1667, 0.3711], ["N", 0.8333, 0.5, 0.3711], ["N", 0.0, 0.8333, 0.3711], ["N", 1.0, 0.3333, 0.3711], ["H", 0.3333, 1.0, 0.3489], ["H", 0.1667, 0.1667, 0.3489], ["H", 0.3333, 0.5, 0.3489], ["H", 0.5, 0.8333, 0.3489], ["H", 0.6667, 0.6667, 0.3489], ["H", 0.6667, 0.1667, 0.3489], ["H", 0.8333, 0.5, 0.3489], ["H", 0.0, 0.8333, 0.3489], ["H", 1.0, 0.3333, 0.3489], ["Ga", 0.9935, 0.4944, 0.9985], ["Ga", 0.1671, 0.8262, 0.0023], ["Ga", 0.9889, 0.9908, 0.9987], ["Ga", 0.1657, 0.3285, 0.0031], ["Ga", 0.3288, 0.6584, 0.0005], ["Ga", 0.3266, 0.153, 0.0022], ["Ga", 0.4978, 0.4935, 0.0013], ["Ga", 0.6551, 0.8272, 0.0014], ["Ga", 0.4977, 0.9917, 0.9981], ["Ga", 0.6718, 0.3331, 0.9941], ["Ga", 0.8373, 0.6856, 0.9987], ["Ga", 0.8396, 0.1485, 0.9981], ["N", 0.1611, 0.6558, 0.0141], ["N", 0.3348, 0.9912, 0.0161], ["N", 0.1599, 0.1587, 0.0139], ["N", 0.3311, 0.4942, 0.0155], ["N", 0.4901, 0.8253, 0.0154], ["N", 0.5009, 0.3243, 0.0117], ["N", 0.6636, 0.6621, 0.0138], ["N", 0.8262, 0.9871, 0.0167], ["N", 0.6726, 0.1644, 0.0095], ["N", 0.83, 0.5052, 0.0107], ["N", 0.0069, 0.8335, 0.0153], ["N", 0.9954, 0.3275, 0.0128], ["Ga", 0.1662, 0.6652, 0.0565], ["Ga", 0.334, 0.9982, 0.0573], ["Ga", 0.1649, 0.1646, 0.0566], ["Ga", 0.3335, 0.5003, 0.0573], ["Ga", 0.4988, 0.833, 0.0569], ["Ga", 0.5015, 0.3321, 0.0555], ["Ga", 0.6672, 0.667, 0.0564], ["Ga", 0.8328, 0.999, 0.0575], ["Ga", 0.6678, 0.1665, 0.0544], ["Ga", 0.8324, 0.5011, 0.0548], ["Ga", 0.0009, 0.8337, 0.057], ["Ga", 0.9984, 0.3324, 0.0561], ["N", 0.0, 0.5, 0.0706], ["N", 0.1667, 0.8333, 0.0706], ["N", 0.0, 0.0, 0.0706], ["N", 0.1667, 0.3333, 0.0706], ["N", 0.3333, 0.6667, 0.0706], ["N", 0.3333, 0.1667, 0.0706], ["N", 0.5, 0.5, 0.0706], ["N", 0.6667, 0.8333, 0.0706], ["N", 0.5, 0.0, 0.0706], ["N", 0.6667, 0.3333, 0.0706], ["N", 0.8333, 0.6667, 0.0706], ["N", 0.8333, 0.1667, 0.0706], ["Ga", 0.0, 0.5, 0.1132], ["Ga", 0.1667, 0.8333, 0.1132], ["Ga", 0.0, 0.0, 0.1132], ["Ga", 0.1667, 0.3333, 0.1132], ["Ga", 0.3333, 0.6667, 0.1132], ["Ga", 0.3333, 0.1667, 0.1132], ["Ga", 0.5, 0.5, 0.1132], ["Ga", 0.6667, 0.8333, 0.1132], ["Ga", 0.5, 0.0, 0.1132], ["Ga", 0.6667, 0.3333, 0.1132], ["Ga", 0.8333, 0.6667, 0.1132], ["Ga", 0.8333, 0.1667, 0.1132], ["N", 0.1667, 0.6667, 0.1272], ["N", 0.3333, 1.0, 0.1272], ["N", 0.1667, 0.1667, 0.1272], ["N", 0.3333, 0.5, 0.1272], ["N", 0.5, 0.8333, 0.1272], ["N", 0.5, 0.3333, 0.1272], ["N", 0.6667, 0.6667, 0.1272], ["N", 0.8333, 1.0, 0.1272], ["N", 0.6667, 0.1667, 0.1272], ["N", 0.8333, 0.5, 0.1272], ["N", 0.0, 0.8333, 0.1272], ["N", 1.0, 0.3333, 0.1272], ["Ga", 0.1667, 0.6667, 0.1698], ["Ga", 0.3333, 1.0, 0.1698], ["Ga", 0.1667, 0.1667, 0.1698], ["Ga", 0.3333, 0.5, 0.1698], ["Ga", 0.5, 0.8333, 0.1698], ["Ga", 0.5, 0.3333, 0.1698], ["Ga", 0.6667, 0.6667, 0.1698], ["Ga", 0.8333, 1.0, 0.1698], ["Ga", 0.6667, 0.1667, 0.1698], ["Ga", 0.8333, 0.5, 0.1698], ["Ga", 0.0, 0.8333, 0.1698], ["Ga", 1.0, 0.3333, 0.1698], ["N", 0.0, 0.5, 0.1838], ["N", 0.1667, 0.8333, 0.1838], ["N", 0.0, 0.0, 0.1838], ["N", 0.1667, 0.3333, 0.1838], ["N", 0.3333, 0.6667, 0.1838], ["N", 0.3333, 0.1667, 0.1838], ["N", 0.5, 0.5, 0.1838], ["N", 0.6667, 0.8333, 0.1838], ["N", 0.5, 0.0, 0.1838], ["N", 0.6667, 0.3333, 0.1838], ["N", 0.8333, 0.6667, 0.1838], ["N", 0.8333, 0.1667, 0.1838], ["Ga", 0.0, 0.5, 0.2264], ["Ga", 0.1667, 0.8333, 0.2264], ["Ga", 0.0, 0.0, 0.2264], ["Ga", 0.1667, 0.3333, 0.2264], ["Ga", 0.3333, 0.6667, 0.2264], ["Ga", 0.3333, 0.1667, 0.2264], ["Ga", 0.5, 0.5, 0.2264], ["Ga", 0.6667, 0.8333, 0.2264], ["Ga", 0.5, 0.0, 0.2264], ["Ga", 0.6667, 0.3333, 0.2264], ["Ga", 0.8333, 0.6667, 0.2264], ["Ga", 0.8333, 0.1667, 0.2264], ["N", 0.1667, 0.6667, 0.2404], ["N", 0.3333, 1.0, 0.2404], ["N", 0.1667, 0.1667, 0.2404], ["N", 0.3333, 0.5, 0.2404], ["N", 0.5, 0.8333, 0.2404], ["N", 0.5, 0.3333, 0.2404], ["N", 0.6667, 0.6667, 0.2404], ["N", 0.8333, 1.0, 0.2404], ["N", 0.6667, 0.1667, 0.2404], ["N", 0.8333, 0.5, 0.2404], ["N", 0.0, 0.8333, 0.2404], ["N", 1.0, 0.3333, 0.2404], ["H", 0.3333, 1.0, 0.2626], ["H", 0.1667, 0.1667, 0.2626], ["H", 0.3333, 0.5, 0.2626], ["H", 0.5, 0.8333, 0.2626], ["H", 0.6667, 0.6667, 0.2626], ["H", 0.6667, 0.1667, 0.2626], ["H", 0.8333, 0.5, 0.2626], ["H", 0.0, 0.8333, 0.2626], ["H", 1.0, 0.3333, 0.2626], ["O", 0.9351, 0.5877, 0.7786], ["Si", 0.3088, 0.9651, 0.9506], ["O", 0.6112, 0.2793, 0.7519], ["O", 0.2462, 0.1181, 0.8788], ["O", 0.7889, 0.6316, 0.9307], ["Si", 0.1708, 0.0359, 0.9082], ["Si", 0.8508, 0.6224, 0.7548], ["O", 0.4072, 0.0732, 0.7144], ["Si", 0.7378, 0.2544, 0.7673], ["O", 0.4187, 0.3588, 0.7447], ["O", 0.0405, 0.8786, 0.9117], ["Si", 0.7489, 0.0124, 0.8415], ["Si", 0.4665, 0.4949, 0.7165], ["Al", 0.7058, 0.0902, 0.7178], ["O", 0.3296, 0.473, 0.6987], ["O", 0.9974, 0.4957, 0.9578], ["O", 0.7743, 0.1989, 0.8498], ["Al", 0.5376, 0.2451, 0.7159], ["Al", 0.7001, 0.4551, 0.9212], ["Al", 0.1745, 0.1602, 0.6748], ["O", 0.4775, 0.7776, 0.9053], ["Si", 0.9542, 0.2562, 0.6732], ["Si", 0.2171, 0.7077, 0.6658], ["O", 0.8815, 0.3349, 0.7473], ["O", 0.8467, 0.4488, 0.9027], ["N", 0.9341, 0.1104, 0.8426], ["O", 0.7111, 0.355, 0.9524], ["O", 0.2191, 0.8278, 0.7414], ["O", 0.8478, 0.5494, 0.7236], ["O", 0.2065, 0.6456, 0.6976], ["O", 0.7217, 0.181, 0.9115], ["Si", 0.1361, 0.4089, 0.7913], ["O", 0.3884, 0.7872, 0.659], ["N", 0.5269, 0.6403, 0.8147], ["Si", 0.9485, 0.2757, 0.8428], ["O", 0.3465, 0.555, 0.8639], ["O", 0.7385, 0.3303, 0.7975], ["Si", 0.6516, 0.6872, 0.8397], ["O", 0.2751, 0.0767, 0.9663], ["Si", 0.5059, 0.3681, 0.664], ["Al", 0.1528, 0.6386, 0.9426], ["Si", 0.6783, 0.2083, 0.6633], ["Si", 0.8657, 0.9008, 0.7678], ["O", 0.147, 0.2041, 0.7127], ["O", 0.1858, 0.342, 0.9608], ["O", 0.7745, 0.6566, 0.828], ["O", 0.059, 0.0104, 0.6498], ["Al", 0.5456, 0.7686, 0.7322], ["N", 0.5387, 0.3987, 0.6994], ["O", 0.2575, 0.4036, 0.8147], ["Al", 0.5467, 0.3726, 0.7712], ["Si", 0.1756, 0.7028, 0.8222], ["O", 0.9366, 0.0282, 0.7436], ["N", 0.4518, 0.9563, 0.9581], ["Si", 0.3347, 0.4894, 0.9479], ["N", 0.9108, 0.7932, 0.752], ["N", 0.9846, 0.355, 0.8097], ["O", 0.5357, 0.3849, 0.9009], ["O", 0.4673, 0.4894, 0.9623], ["Si", 0.8056, 0.9168, 0.9493], ["O", 0.8801, 0.145, 0.7021], ["O", 0.6434, 0.8256, 0.6532], ["O", 0.8481, 0.7095, 0.6509], ["Al", 0.2823, 0.7671, 0.7684], ["O", 0.657, 0.983, 0.8117], ["N", 0.6912, 0.8356, 0.7654], ["Al", 0.1923, 0.4823, 0.6823], ["Al", 0.007, 0.5258, 0.8832], ["O", 0.6004, 0.6431, 0.8741], ["N", 0.1928, 0.1264, 0.8181], ["O", 0.0037, 0.3983, 0.6943], ["O", 0.1212, 0.1388, 0.9233], ["Al", 0.2386, 0.2354, 0.7478], ["O", 0.9884, 0.2981, 0.9238], ["O", 0.7339, 0.8551, 0.8485], ["Al", 0.7084, 0.7155, 0.673], ["N", 0.8364, 0.2473, 0.6491], ["N", 0.6431, 0.8521, 0.9615], ["N", 0.6961, 0.2407, 0.7], ["O", 0.2229, 0.8474, 0.8015], ["O", 0.4005, 0.3469, 0.8545], ["O", 0.5918, 0.914, 0.7034], ["O", 0.6266, 0.3174, 0.6497], ["Al", 0.4798, 0.815, 0.9448], ["N", 0.6979, 0.0902, 0.7581], ["O", 0.4685, 0.5932, 0.7473], ["Si", 0.0223, 0.031, 0.8286], ["Al", 0.4395, 0.4798, 0.8835], ["Si", 0.3218, 0.2955, 0.8227], ["Al", 0.3145, 0.6722, 0.8847], ["Al", 0.6461, 0.8245, 0.8897], ["O", 0.8843, 0.8451, 0.9687], ["O", 0.6785, 0.5539, 0.768], ["N", 0.1603, 0.6436, 0.9032], ["N", 0.2144, 0.6038, 0.7959], ["O", 0.5335, 0.1562, 0.8703], ["N", 0.4625, 0.8291, 0.7621], ["N", 0.5688, 0.0406, 0.6529], ["Si", 0.5497, 0.8931, 0.6679], ["Al", 0.5848, 0.6491, 0.7776], ["O", 0.2995, 0.0073, 0.9174], ["N", 0.3189, 0.6357, 0.9576], ["N", 0.347, 0.2362, 0.6541], ["O", 0.9329, 0.9594, 0.7988], ["O", 0.8615, 0.8451, 0.6915], ["Si", 0.6173, 0.9369, 0.7774], ["Al", 0.3506, 0.5977, 0.8268], ["O", 0.2998, 0.7316, 0.8453], ["O", 0.5628, 0.5255, 0.6494], ["N", 0.9201, 0.0937, 0.9631], ["N", 0.0063, 0.6243, 0.8373], ["Al", 0.0121, 0.8525, 0.6692], ["Al", 0.9079, 0.4715, 0.8065], ["Si", 0.9234, 0.7203, 0.8461], ["O", 0.0251, 0.394, 0.8665], ["O", 0.589, 0.6656, 0.7035], ["Al", 0.0062, 0.2096, 0.7339], ["O", 0.0167, 0.8892, 0.8423], ["N", 0.131, 0.9532, 0.7007], ["O", 0.3395, 0.4713, 0.9138], ["Al", 0.4297, 0.227, 0.8795], ["O", 0.1411, 0.795, 0.653], ["O", 0.6487, 0.9828, 0.8719], ["Al", 0.2139, 0.0055, 0.7929], ["Si", 0.049, 0.2144, 0.9405], ["Si", 0.2498, 0.9758, 0.7276], ["O", 0.8707, 0.6904, 0.8791], ["Si", 0.6642, 0.1414, 0.8797], ["Al", 0.8674, 0.4083, 0.7147], ["N", 0.232, 0.0684, 0.7568], ["Al", 0.9743, 0.9134, 0.7208], ["Si", 0.8736, 0.7683, 0.9102], ["N", 0.1703, 0.5618, 0.6444], ["N", 0.7975, 0.8713, 0.9128], ["Al", 0.8533, 0.3368, 0.9312], ["N", 0.108, 0.2842, 0.6591], ["O", 0.4465, 0.3182, 0.8015], ["O", 0.1739, 0.802, 0.96], ["N", 0.1334, 0.3152, 0.7621]]}, "definitions": "The barrier for holes is the channel's valence edge less the insulator's, and that for electrons is the insulator's conduction edge less the channel's. By our own rule, the glass's valence edge passes over one filled level for every 20 anions, which in oxides usually puts it 0.2 to 0.7 eV under the highest, and with nitrogen can put it further. Its conduction edge passes over up to as many empty levels that are spread over fewer than ten atoms.", "run_times": ["r²SCAN and HSE06 on the channel's crystal (4 atoms): 11 s on 16 vCPUs (Intel Xeon).", "melt, quench and vibrations of the glass with PET-MAD, 6 runs (126 atoms): 1,967 to 2,327 s each on 4 vCPUs (Intel Xeon).", "r²SCAN relaxation of the glass in the DFT code, 6 runs (126 atoms): 115 to 253 s each on 16 vCPUs (AMD EPYC, Intel Xeon).", "levels of the glass in the DFT code, once with HSE06 and twice with dielectric-dependent PBE0, 6 runs (126 atoms): 173 to 290 s each on 16 vCPUs (AMD EPYC, Intel Xeon).", "melt and quench of the insulator on the channel with PET-MAD, 10 runs (307 atoms): 826 to 2,222 s each on 16 vCPUs (AMD EPYC, Intel Xeon).", "r²SCAN relaxation of the stack in the DFT code, 10 runs (397 atoms): 378 to 1,148 s each on 16 vCPUs (Intel Xeon)."]}